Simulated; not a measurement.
{"material": "Ni₃B on 3C-SiC(110)", "family": "contacts to silicon carbide", "design": {"semiconductor": "3C-SiC", "face": "(110)", "contact": "Ni3B"}, "name": "Ni₃B on 3C-SiC(110)", "semiconductor": "3C-SiC", "semiconductor_face": "(110)", "contact": "Ni3B", "contact_structure": "relaxed from COD 8102955", "contact_space_group": "Pnma", "spin": "none, so any magnetic order is left out", "terminating_element": null, "segregated_element": null, "method": "Periodic cells of alternating semiconductor and contact, each with two interfaces and its own orientation of the contact, which takes the strain. The learned potential PET-MAD chose each cell's endings and arrangement. Our DFT code then relaxed all but the semiconductor's middle in r²SCAN (PAW, 480 eV). A barrier joins r²SCAN's Fermi level to the bulk's HSE06 band edges through the electrostatic potential in that middle, with spin–orbit coupling in the valence edge. It and the interface energy are means of the cell's two interfaces. The interface energy is against the bulk semiconductor and the strained contact, whose strain energy is the learned potential's, at the chemical potentials given, which are in the middle of any range that is left free, and against the pure element for any added atoms. That with no reservoir has each cell at the potentials that favour it least, of those that the two crystals allow. A relaxation has settled once its forces are under 0.12 eV/Å and the next step promises under 0.03 eV, or once they are under 0.35 eV/Å and two steps have gained under 0.03 eV.", "check_against_measurements": {"summary": "This method failed its comparison with measurements on such contacts. Against 8 published barriers of cleanly laid or reacted contacts on bare 6H-SiC, it was 0.39 eV off (root mean square), and 0.18 eV too high on average. Seven more, on oxygen-covered 3C-SiC, were 0.71 eV too low. Over all 15, the difference between two contacts was 0.51 eV off, which is worse than the 0.41 eV of predicting none, and had the right sign in only 12 of 23 pairs that differ by 0.2 eV or more. Most compounds, and interface energies, are unchecked. The calculated gaps are 0.11 to 0.14 eV under the measured ones in Hara's thesis (Kyoto University). So these values are this method's, and aren't known to be a real contact's.", "properties": {}}, "notes": ["every interface is clean and at 0 K; the search lets the outer 3 to 4 Å of each crystal mix, which for a reactive metal can take up most or all of the contact, as that may be only 11 Å thick", "the search is short and can miss the lowest arrangement, and the barriers have no image lowering or band bending", "the k-mesh is shifted to leave out the zone's centre, so states at a band's very edge aren't sampled; a negative barrier means that the Fermi level lies in the band, and its size is rough", "VASP supplied the band edges' small steps from the k-mesh to the true extrema, and the spin–orbit shift"], "electron_barrier_eV": 0.54, "hole_barrier_eV": 1.68, "hse06_band_gap_eV": 2.22, "interface_energy_J_per_m2": 1.89, "interface_energy_with_no_reservoir_J_per_m2": 2.19, "values_are": "means over the cells", "cells_without_a_result": 0, "barrier_standard_error_eV": 0.19, "barrier_standard_error_is": "from the 0.27 eV by which such a contact's cells usually scatter", "chemical_potentials_against_the_elements_eV": {"Si": -0.36, "C": -0.36, "Ni": -0.16, "B": -0.48}, "cells": [{"contact_face": "(011)", "contact_strains_percent": [3.8, -4.1], "area_angstrom2": 40.2, "formula": "C43B12Ni39Si48", "electron_barrier_eV": 0.61, "hole_barrier_eV": 1.62, "interface_energy_J_per_m2": 1.72, "rough_electron_barriers_at_the_semiconductors_upper_and_lower_faces_from_the_field_in_its_middle_eV": [0.78, 0.44], "k_mesh": [6, 4, 1], "largest_force_eV_per_angstrom": 0.078, "relaxation_settled": true, "thickest_mixed_layer_angstrom": 0.0, "contact_atoms": 51, "contact_atoms_over_3.6_angstrom_from_the_semiconductors": 28, "structure_from_the_learned_potential": {"lattice_angstrom": [[3.079, 4.354, 0.0], [-6.157, 4.354, 0.0], [-1.667, 1.913, 35.844]], "species": ["Ni", "Ni", "Ni", "Ni", "B", "B", "Ni", "Ni", "Ni", "Ni", "B", "B", "Ni", "Ni", "Ni", "Ni", "Si", "Si", "C", "Si", "C", "Si", "Si", "Si", "C", "C", "C", "Si", "Si", "C", "C", "Si", "C", "Si", "C", "Si", "C", "Si", "Si", "C", "Si", "C", "Si", "C", "Si", "C", "Si", "C", "Si", "C", "Si", "C", "Si", "C", "Si", "C", "Si", "C", "Si", "C", "Si", "C", "Si", "C", "Si", "C", "Si", "C", "Si", "C", "Si", "C", "Si", "C", "Si", "C", "Si", "C", "Si", "C", "Si", "C", "Si", "C", "Si", "C", "C", "Si", "Si", "C", "Si", "C", "Si", "C", "C", "Si", "Si", "C", "C", "C", "Si", "C", "Si", "Si", "Si", "Si", "Si", "Ni", "Ni", "Ni", "Ni", "Ni", "Ni", "Ni", "B", "B", "Ni", "Ni", "Ni", "Ni", "B", "B", "Ni", "Ni", "Ni", "Ni", "Ni", "Ni", "Ni", "Ni", "B", "B", "Ni", "Ni", "Ni", "Ni", "B", "B", "Ni", "Ni", "Ni", "Ni"], "cartesian_positions_angstrom": [[-2.472, 7.346, -15.339], [-0.744, 3.349, -15.206], [-3.2, 3.56, -14.977], [-0.456, 0.771, -14.924], [-3.081, 5.554, -14.579], [0.7, 4.607, -14.597], [1.392, 2.808, -14.161], [-1.032, 5.633, -14.164], [-1.955, 1.978, -13.586], [-4.694, 4.832, -13.49], [-0.035, 1.795, -13.195], [-3.851, 3.055, -13.074], [-2.729, 6.822, -12.968], [-2.397, 4.338, -12.822], [2.309, 4.423, -12.346], [-0.046, 3.725, -12.243], [-4.554, 6.503, -11.727], [-1.244, 5.911, -11.623], [-3.137, 3.076, -11.484], [-1.474, 2.201, -11.425], [-4.61, 5.474, -10.089], [-0.01, 0.048, -10.09], [-3.134, 4.298, -10.022], [0.014, 4.336, -9.995], [-1.526, 1.11, -9.91], [-1.572, 5.347, -9.9], [-3.068, 7.625, -8.544], [-4.604, 6.53, -8.509], [-1.55, 6.514, -8.457], [0.019, 3.25, -8.464], [-3.106, 3.254, -8.453], [-1.544, 2.202, -8.408], [-4.613, 5.448, -6.956], [0.004, 0.005, -6.958], [-1.546, 5.436, -6.916], [-3.085, 4.351, -6.922], [-1.536, 1.09, -6.908], [0.004, 4.359, -6.921], [-1.541, 6.529, -5.384], [-3.081, 3.263, -5.385], [-4.617, 6.531, -5.398], [-3.077, 7.622, -5.409], [-1.537, 2.18, -5.374], [0.002, 3.266, -5.39], [-3.079, 4.354, -3.848], [-1.539, 5.442, -3.848], [-6.157, 4.354, -3.848], [-4.618, 5.442, -3.848], [0.0, 4.354, -3.848], [-1.539, 1.088, -3.848], [-1.539, 6.531, -2.309], [-3.079, 3.265, -2.309], [-4.618, 6.531, -2.309], [-3.079, 7.619, -2.309], [-1.539, 2.177, -2.309], [0.0, 3.265, -2.309], [-3.079, 4.354, -0.77], [-1.539, 5.442, -0.77], [-6.157, 4.354, -0.77], [-4.618, 5.442, -0.77], [0.0, 4.354, -0.77], [-1.539, 1.088, -0.77], [-1.539, 6.531, 0.77], [-3.079, 3.265, 0.77], [-4.618, 6.531, 0.77], [-3.079, 7.619, 0.77], [-1.539, 2.177, 0.77], [0.0, 3.265, 0.77], [-3.079, 4.354, 2.309], [-1.539, 5.442, 2.309], [-6.157, 4.354, 2.309], [-4.618, 5.442, 2.309], [0.0, 4.354, 2.309], [-1.539, 1.088, 2.309], [-1.539, 6.531, 3.848], [-3.079, 3.265, 3.848], [-4.618, 6.531, 3.848], [-3.079, 7.619, 3.848], [-1.539, 2.177, 3.848], [0.0, 3.265, 3.848], [-3.079, 4.352, 5.388], [-1.541, 5.44, 5.387], [-6.155, 4.355, 5.394], [-4.615, 5.446, 5.397], [-0.002, 4.351, 5.384], [-1.541, 1.085, 5.389], [-0.004, 3.256, 6.916], [-1.541, 6.53, 6.93], [-1.544, 2.171, 6.933], [-3.081, 3.262, 6.923], [1.546, 2.183, 6.945], [-3.072, 7.628, 6.941], [-0.01, 4.339, 8.446], [-1.55, 5.429, 8.465], [1.53, 5.42, 8.472], [-3.081, 4.35, 8.461], [0.011, 0.022, 8.48], [-4.598, 5.46, 8.506], [-3.087, 3.209, 9.933], [-0.01, 3.208, 9.94], [-1.558, 6.503, 10.021], [-3.059, 7.686, 10.035], [-1.558, 2.103, 10.052], [-4.581, 6.542, 10.086], [-0.106, 4.231, 11.457], [-3.128, 3.981, 11.604], [-5.994, 4.385, 11.645], [-1.633, 5.607, 12.066], [-1.705, 1.282, 12.228], [-4.227, 5.78, 12.247], [-4.705, 3.354, 13.262], [0.068, 3.41, 13.454], [-2.294, 3.87, 13.649], [0.127, 0.955, 13.763], [-2.478, 5.92, 13.948], [1.353, 4.844, 14.179], [-3.899, 7.375, 14.252], [-0.44, 5.772, 14.263], [-3.979, 5.066, 14.985], [-1.37, 2.223, 15.095], [0.671, 2.134, 15.357], [-3.241, 3.17, 15.362], [-2.042, 6.921, 15.695], [0.583, 4.088, 15.804], [-1.826, 4.472, 16.06], [-0.097, 0.366, 16.121], [0.186, 6.301, 16.989], [-4.239, 6.56, 16.956], [-4.012, 4.095, 17.245], [-0.502, 2.558, 17.311], [-0.564, 4.537, 17.649], [-2.821, 7.838, 17.682], [-2.088, 6.002, 17.976], [1.422, 4.409, 18.042], [-2.11, 3.703, 18.687], [0.53, 0.898, 18.621], [-1.401, 1.842, 18.998], [-3.632, 5.128, 18.994], [-0.214, 5.558, 19.394], [-3.709, 7.077, 19.413], [0.048, 3.11, 19.746], [-4.39, 3.367, 19.649]]}, "structure_relaxed_in_r2scan": {"lattice_angstrom": [[3.079, 4.354, 0.0], [-6.157, 4.354, 0.0], [-1.68, 1.925, 35.827]], "species": ["Ni", "Ni", "Ni", "Ni", "B", "B", "Ni", "Ni", "Ni", "Ni", "B", "B", "Ni", "Ni", "Ni", "Ni", "Si", "Si", "C", "Si", "C", "Si", "Si", "Si", "C", "C", "C", "Si", "Si", "C", "C", "Si", "C", "Si", "C", "Si", "C", "Si", "Si", "C", "Si", "C", "Si", "C", "Si", "C", "Si", "C", "Si", "C", "Si", "C", "Si", "C", "Si", "C", "Si", "C", "Si", "C", "Si", "C", "Si", "C", "Si", "C", "Si", "C", "Si", "C", "Si", "C", "Si", "C", "Si", "C", "Si", "C", "Si", "C", "Si", "C", "Si", "C", "Si", "C", "C", "Si", "Si", "C", "Si", "C", "Si", "C", "C", "Si", "Si", "C", "C", "C", "Si", "C", "Si", "Si", "Si", "Si", "Si", "Ni", "Ni", "Ni", "Ni", "Ni", "Ni", "Ni", "B", "B", "Ni", "Ni", "Ni", "Ni", "B", "B", "Ni", "Ni", "Ni", "Ni", "Ni", "Ni", "Ni", "Ni", "B", "B", "Ni", "Ni", "Ni", "Ni", "B", "B", "Ni", "Ni", "Ni", "Ni"], "cartesian_positions_angstrom": [[-2.459, 7.344, -15.328], [-0.744, 3.344, -15.2], [-3.206, 3.544, -14.991], [-0.45, 0.75, -14.92], [-3.062, 5.54, -14.58], [0.708, 4.594, -14.588], [1.385, 2.786, -14.175], [-1.005, 5.633, -14.155], [-1.94, 1.985, -13.59], [-4.676, 4.833, -13.491], [-0.024, 1.762, -13.167], [-3.867, 3.068, -13.02], [-2.726, 6.808, -12.969], [-2.389, 4.326, -12.855], [2.329, 4.381, -12.352], [-0.056, 3.723, -12.233], [-4.563, 6.482, -11.729], [-1.215, 5.87, -11.647], [-3.127, 3.087, -11.465], [-1.489, 2.16, -11.432], [-4.613, 5.473, -10.083], [-0.022, 0.056, -10.098], [-3.132, 4.302, -10.018], [0.015, 4.34, -10.001], [-1.534, 1.115, -9.887], [-1.57, 5.353, -9.909], [-3.073, 7.627, -8.541], [-4.606, 6.529, -8.505], [-1.554, 6.52, -8.463], [0.018, 3.253, -8.463], [-3.107, 3.26, -8.446], [-1.546, 2.207, -8.403], [-4.616, 5.448, -6.95], [0.001, 0.006, -6.961], [-1.548, 5.438, -6.919], [-3.088, 4.354, -6.921], [-1.539, 1.093, -6.903], [0.002, 4.362, -6.926], [-1.541, 6.528, -5.387], [-3.082, 3.264, -5.384], [-4.619, 6.531, -5.398], [-3.078, 7.621, -5.408], [-1.539, 2.18, -5.374], [-0.0, 3.267, -5.39], [-3.079, 4.354, -3.848], [-1.539, 5.442, -3.848], [-6.157, 4.354, -3.848], [-4.618, 5.442, -3.848], [0.0, 4.354, -3.848], [-1.539, 1.088, -3.848], [-1.539, 6.531, -2.309], [-3.079, 3.265, -2.309], [-4.618, 6.531, -2.309], [-3.079, 7.619, -2.309], [-1.539, 2.177, -2.309], [0.0, 3.265, -2.309], [-3.079, 4.354, -0.77], [-1.539, 5.442, -0.77], [-6.157, 4.354, -0.77], [-4.618, 5.442, -0.77], [0.0, 4.354, -0.77], [-1.539, 1.088, -0.77], [-1.539, 6.531, 0.77], [-3.079, 3.265, 0.77], [-4.618, 6.531, 0.77], [-3.079, 7.619, 0.77], [-1.539, 2.177, 0.77], [0.0, 3.265, 0.77], [-3.079, 4.354, 2.309], [-1.539, 5.442, 2.309], [-6.157, 4.354, 2.309], [-4.618, 5.442, 2.309], [0.0, 4.354, 2.309], [-1.539, 1.088, 2.309], [-1.539, 6.531, 3.848], [-3.079, 3.265, 3.848], [-4.618, 6.531, 3.848], [-3.079, 7.619, 3.848], [-1.539, 2.177, 3.848], [0.0, 3.265, 3.848], [-3.08, 4.354, 5.389], [-1.542, 5.442, 5.385], [-6.157, 4.357, 5.395], [-4.617, 5.447, 5.397], [-0.004, 4.351, 5.388], [-1.543, 1.086, 5.391], [-0.008, 3.256, 6.919], [-1.544, 6.532, 6.928], [-1.549, 2.173, 6.938], [-3.085, 3.264, 6.922], [1.542, 2.186, 6.948], [-3.075, 7.628, 6.938], [-0.017, 4.34, 8.449], [-1.552, 5.433, 8.454], [1.523, 5.422, 8.474], [-3.084, 4.357, 8.457], [0.003, 0.024, 8.477], [-4.607, 5.463, 8.504], [-3.091, 3.219, 9.939], [-0.03, 3.219, 9.961], [-1.558, 6.502, 10.012], [-3.063, 7.681, 10.031], [-1.569, 2.108, 10.056], [-4.599, 6.548, 10.086], [-0.154, 4.264, 11.466], [-3.129, 4.038, 11.581], [-6.006, 4.361, 11.637], [-1.673, 5.665, 12.061], [-1.691, 1.261, 12.222], [-4.295, 5.786, 12.222], [-4.653, 3.369, 13.289], [0.089, 3.39, 13.461], [-2.256, 3.864, 13.623], [0.142, 0.916, 13.774], [-2.447, 5.899, 13.962], [1.367, 4.822, 14.166], [-3.872, 7.347, 14.203], [-0.415, 5.772, 14.218], [-3.957, 5.066, 14.991], [-1.36, 2.204, 15.082], [0.687, 2.128, 15.325], [-3.22, 3.155, 15.328], [-2.017, 6.922, 15.69], [0.597, 4.078, 15.794], [-1.812, 4.47, 16.028], [-0.094, 0.351, 16.123], [0.198, 6.31, 16.978], [-4.243, 6.552, 16.955], [-4.0, 4.091, 17.241], [-0.498, 2.562, 17.301], [-0.558, 4.539, 17.63], [-2.82, 7.832, 17.674], [-2.092, 5.991, 17.954], [1.415, 4.408, 18.04], [-2.094, 3.708, 18.694], [0.526, 0.888, 18.599], [-1.396, 1.841, 18.977], [-3.64, 5.134, 18.976], [-0.218, 5.567, 19.375], [-3.704, 7.079, 19.407], [0.058, 3.113, 19.733], [-4.39, 3.363, 19.633]]}}, {"contact_face": "(100)", "contact_strains_percent": [0.3, -6.2], "area_angstrom2": 53.6, "formula": "C49B24Ni72Si52", "electron_barrier_eV": 0.47, "hole_barrier_eV": 1.75, "interface_energy_J_per_m2": 2.05, "rough_electron_barriers_at_the_semiconductors_upper_and_lower_faces_from_the_field_in_its_middle_eV": [0.63, 0.32], "k_mesh": [4, 4, 1], "largest_force_eV_per_angstrom": 0.082, "relaxation_settled": true, "thickest_mixed_layer_angstrom": 0.0, "contact_atoms": 96, "contact_atoms_over_3.6_angstrom_from_the_semiconductors": 62, "structure_from_the_learned_potential": {"lattice_angstrom": [[6.157, 4.354, 0.0], [-6.157, 4.354, 0.0], [-3.082, -1.678, 35.839]], "species": ["B", "B", "Ni", "Ni", "Ni", "Ni", "Ni", "Ni", "Ni", "Ni", "B", "B", "Ni", "Ni", "Ni", "Ni", "B", "B", "Ni", "Ni", "Ni", "Ni", "Si", "Si", "Si", "Si", "C", "Si", "Si", "Si", "C", "C", "C", "C", "Si", "C", "C", "C", "Si", "Si", "Si", "Si", "C", "Si", "C", "Si", "C", "Si", "C", "Si", "C", "Si", "C", "Si", "C", "Si", "C", "Si", "C", "Si", "C", "Si", "C", "Si", "C", "Si", "C", "Si", "C", "Si", "C", "Si", "C", "Si", "C", "Si", "C", "Si", "C", "Si", "C", "Si", "C", "Si", "C", "Si", "C", "Si", "C", "Si", "C", "Si", "C", "Si", "C", "Si", "C", "Si", "C", "Si", "C", "Si", "C", "Si", "C", "Si", "C", "Si", "Si", "Si", "Si", "C", "C", "C", "C", "C", "C", "C", "C", "Si", "Si", "Si", "Si", "Ni", "Ni", "Ni", "Ni", "B", "B", "Ni", "Ni", "Ni", "Ni", "B", "B", "Ni", "Ni", "Ni", "Ni", "Ni", "Ni", "Ni", "Ni", "B", "B", "Ni", "Ni", "Ni", "Ni", "B", "B", "Ni", "Ni", "Ni", "Ni", "Ni", "Ni", "Ni", "Ni", "B", "B", "Ni", "Ni", "Ni", "Ni", "B", "B", "Ni", "Ni", "Ni", "Ni", "Ni", "Ni", "Ni", "Ni", "B", "B", "Ni", "Ni", "Ni", "Ni", "B", "B", "Ni", "Ni", "Ni", "Ni", "Ni", "Ni", "Ni", "Ni", "B", "B", "Ni", "Ni", "Ni", "Ni"], "cartesian_positions_angstrom": [[-1.509, 3.897, -13.815], [4.655, 3.705, -13.802], [2.75, 2.878, -13.552], [0.402, 7.232, -13.533], [0.368, 2.91, -13.482], [-3.375, 2.92, -13.472], [3.478, 5.048, -12.842], [-0.326, 0.699, -12.831], [-0.297, 5.137, -12.696], [-2.706, 5.151, -12.669], [1.565, 5.972, -12.403], [1.598, 1.648, -12.383], [-1.509, 7.313, -11.779], [-1.499, 3.306, -11.76], [1.645, 3.953, -11.59], [-4.648, 3.983, -11.582], [-1.498, 1.404, -11.43], [-1.493, 5.419, -10.93], [2.776, 6.206, -10.81], [0.394, 1.844, -10.782], [0.42, 6.175, -10.61], [-3.383, 6.174, -10.537], [-0.19, 8.409, -10.139], [-0.041, 4.065, -10.118], [3.307, 4.074, -10.125], [-2.968, 4.05, -10.116], [-1.518, 1.083, -9.88], [1.552, 6.537, -8.532], [1.532, 2.192, -8.523], [-1.558, 6.509, -8.458], [-0.018, 7.588, -8.45], [3.088, 3.26, -8.437], [-0.02, 3.27, -8.416], [-3.05, 3.259, -8.417], [-1.531, 2.17, -8.375], [1.531, 1.08, -6.977], [1.549, 5.441, -6.972], [-1.542, 5.421, -6.944], [-0.005, -0.008, -6.921], [0.011, 4.366, -6.917], [-3.087, 4.358, -6.917], [3.083, 4.357, -6.912], [4.622, 5.427, -6.885], [1.543, 6.529, -5.395], [0.002, 3.27, -5.39], [-1.539, 6.533, -5.386], [-3.08, 3.268, -5.388], [-1.538, 2.181, -5.366], [3.075, 3.26, -5.392], [1.535, 2.174, -5.397], [0.003, 7.614, -5.393], [-3.079, 4.354, -3.848], [1.539, 5.442, -3.848], [0.0, 0.0, -3.848], [-1.539, 5.442, -3.848], [0.0, 4.354, -3.848], [-1.539, 1.088, -3.848], [3.079, 4.354, -3.848], [1.539, 1.088, -3.848], [-1.539, 6.531, -2.309], [-3.079, 3.265, -2.309], [1.539, 2.177, -2.309], [0.0, 7.619, -2.309], [1.539, 6.531, -2.309], [0.0, 3.265, -2.309], [-1.539, 2.177, -2.309], [3.079, 3.265, -2.309], [-6.157, 4.354, -0.77], [-1.539, 5.442, -0.77], [3.079, 4.354, -0.77], [1.539, 1.088, -0.77], [-3.079, 4.354, -0.77], [1.539, 5.442, -0.77], [0.0, 4.354, -0.77], [-1.539, 1.088, -0.77], [1.539, 2.177, 0.77], [0.0, 7.619, 0.77], [-1.539, 2.177, 0.77], [3.079, 3.265, 0.77], [-1.539, 6.531, 0.77], [-3.079, 3.265, 0.77], [1.539, 6.531, 0.77], [0.0, 3.265, 0.77], [3.079, 4.354, 2.309], [1.539, 1.088, 2.309], [0.0, 4.354, 2.309], [-1.539, 1.088, 2.309], [-6.157, 4.354, 2.309], [-1.539, 5.442, 2.309], [-3.079, 4.354, 2.309], [1.539, 5.442, 2.309], [-1.539, 2.177, 3.848], [3.079, 3.265, 3.848], [1.539, 6.531, 3.848], [0.0, 3.265, 3.848], [1.539, 2.177, 3.848], [0.0, 7.619, 3.848], [-1.539, 6.531, 3.848], [-3.079, 3.265, 3.848], [0.001, 4.355, 5.387], [-1.539, 1.087, 5.395], [-3.079, 4.356, 5.385], [1.539, 5.441, 5.391], [3.078, 4.356, 5.385], [-4.618, 5.441, 5.391], [0.001, 0.002, 5.387], [-1.539, 5.44, 5.394], [-1.538, 6.527, 6.933], [-1.538, 2.174, 6.933], [1.54, 6.533, 6.933], [1.54, 2.18, 6.933], [-3.079, 3.255, 6.924], [3.079, 3.255, 6.924], [0.0, 3.254, 6.927], [-0.0, 7.608, 6.927], [1.539, 5.463, 8.468], [1.539, 1.109, 8.468], [-1.539, 5.423, 8.485], [4.618, 5.423, 8.485], [-3.075, 4.329, 8.491], [3.082, 4.329, 8.491], [0.001, 4.327, 8.497], [0.001, 8.681, 8.498], [-3.404, 2.4, 9.66], [2.754, 2.4, 9.66], [0.392, 6.758, 9.666], [0.392, 2.404, 9.666], [-1.51, 6.011, 9.988], [-1.509, 1.657, 9.988], [-4.591, 4.548, 10.336], [1.566, 4.549, 10.336], [4.654, 3.57, 10.643], [-1.504, 3.57, 10.643], [1.573, 6.456, 11.278], [1.573, 2.102, 11.278], [-0.34, 5.592, 11.612], [-0.34, 1.238, 11.612], [3.481, 5.591, 11.615], [-2.677, 5.591, 11.615], [2.749, 3.42, 12.293], [-3.408, 3.42, 12.294], [0.394, 3.419, 12.296], [0.394, 7.772, 12.296], [4.65, 4.269, 12.62], [-1.508, 4.269, 12.62], [1.571, 1.36, 13.152], [1.571, 5.712, 13.151], [-1.509, 6.771, 13.472], [-1.508, 2.418, 13.472], [1.572, 3.784, 13.922], [-4.585, 3.785, 13.922], [-0.333, 4.682, 14.239], [-0.332, 0.329, 14.24], [-2.684, 4.682, 14.24], [3.474, 4.681, 14.24], [0.395, 2.507, 15.03], [0.394, 6.859, 15.027], [2.748, 2.507, 15.031], [-3.409, 2.505, 15.028], [-1.509, 5.959, 15.345], [-1.506, 1.606, 15.344], [-4.586, 4.567, 15.818], [1.571, 4.575, 15.814], [4.652, 3.523, 16.139], [-1.509, 3.523, 16.138], [1.572, 2.109, 16.636], [1.571, 6.469, 16.634], [-0.333, 5.584, 16.952], [-0.328, 1.227, 16.951], [-2.687, 5.582, 16.953], [3.475, 5.583, 16.951], [2.748, 3.409, 17.706], [-3.409, 3.404, 17.716], [0.395, 3.407, 17.706], [0.394, 7.757, 17.719], [-1.513, 4.289, 18.029], [4.655, 4.291, 18.032], [1.571, 1.353, 18.53], [1.573, 5.683, 18.515], [-1.516, 6.745, 18.84], [-1.501, 2.389, 18.836], [1.573, 3.779, 19.319], [-4.586, 3.794, 19.318], [-0.339, 4.673, 19.634], [-0.325, 0.329, 19.648], [-2.691, 4.684, 19.644], [3.482, 4.669, 19.642], [0.4, 2.516, 20.421], [0.392, 6.843, 20.394], [2.747, 2.515, 20.431], [-3.407, 2.491, 20.396], [-1.493, 5.961, 20.733], [-1.523, 1.614, 20.727], [-4.585, 4.509, 21.224], [1.569, 4.632, 21.176], [4.67, 3.504, 21.553], [-1.521, 3.514, 21.535]]}, "structure_relaxed_in_r2scan": {"lattice_angstrom": [[6.157, 4.354, 0.0], [-6.157, 4.354, 0.0], [-3.079, -1.663, 35.815]], "species": ["B", "B", "Ni", "Ni", "Ni", "Ni", "Ni", "Ni", "Ni", "Ni", "B", "B", "Ni", "Ni", "Ni", "Ni", "B", "B", "Ni", "Ni", "Ni", "Ni", "Si", "Si", "Si", "Si", "C", "Si", "Si", "Si", "C", "C", "C", "C", "Si", "C", "C", "C", "Si", "Si", "Si", "Si", "C", "Si", "C", "Si", "C", "Si", "C", "Si", "C", "Si", "C", "Si", "C", "Si", "C", "Si", "C", "Si", "C", "Si", "C", "Si", "C", "Si", "C", "Si", "C", "Si", "C", "Si", "C", "Si", "C", "Si", "C", "Si", "C", "Si", "C", "Si", "C", "Si", "C", "Si", "C", "Si", "C", "Si", "C", "Si", "C", "Si", "C", "Si", "C", "Si", "C", "Si", "C", "Si", "C", "Si", "C", "Si", "C", "Si", "Si", "Si", "Si", "C", "C", "C", "C", "C", "C", "C", "C", "Si", "Si", "Si", "Si", "Ni", "Ni", "Ni", "Ni", "B", "B", "Ni", "Ni", "Ni", "Ni", "B", "B", "Ni", "Ni", "Ni", "Ni", "Ni", "Ni", "Ni", "Ni", "B", "B", "Ni", "Ni", "Ni", "Ni", "B", "B", "Ni", "Ni", "Ni", "Ni", "Ni", "Ni", "Ni", "Ni", "B", "B", "Ni", "Ni", "Ni", "Ni", "B", "B", "Ni", "Ni", "Ni", "Ni", "Ni", "Ni", "Ni", "Ni", "B", "B", "Ni", "Ni", "Ni", "Ni", "B", "B", "Ni", "Ni", "Ni", "Ni", "Ni", "Ni", "Ni", "Ni", "B", "B", "Ni", "Ni", "Ni", "Ni"], "cartesian_positions_angstrom": [[-1.509, 3.836, -13.802], [4.65, 3.713, -13.8], [2.743, 2.876, -13.55], [0.404, 7.232, -13.533], [0.373, 2.878, -13.485], [-3.383, 2.887, -13.474], [3.478, 5.027, -12.808], [-0.331, 0.678, -12.802], [-0.303, 5.127, -12.748], [-2.706, 5.137, -12.727], [1.555, 5.95, -12.402], [1.602, 1.622, -12.381], [-1.513, 7.266, -11.786], [-1.504, 3.319, -11.777], [1.63, 3.912, -11.6], [-4.643, 3.936, -11.594], [-1.504, 1.442, -11.386], [-1.503, 5.382, -10.836], [2.743, 6.154, -10.789], [0.409, 1.788, -10.77], [0.41, 6.107, -10.631], [-3.4, 6.111, -10.581], [-0.21, 8.352, -10.151], [-0.061, 4.001, -10.118], [3.321, 4.014, -10.14], [-2.961, 3.998, -10.114], [-1.524, 1.052, -9.864], [1.539, 6.538, -8.552], [1.545, 2.186, -8.544], [-1.551, 6.516, -8.459], [-0.024, 7.605, -8.429], [3.098, 3.268, -8.421], [-0.019, 3.25, -8.401], [-3.047, 3.243, -8.402], [-1.531, 2.153, -8.366], [1.539, 1.081, -6.974], [1.542, 5.441, -6.972], [-1.54, 5.424, -6.942], [-0.001, 0.003, -6.916], [0.01, 4.361, -6.918], [-3.084, 4.356, -6.918], [3.08, 4.365, -6.91], [4.621, 5.43, -6.868], [1.542, 6.53, -5.404], [0.004, 3.27, -5.382], [-1.54, 6.539, -5.392], [-3.081, 3.268, -5.381], [-1.538, 2.186, -5.366], [3.074, 3.262, -5.387], [1.537, 2.175, -5.405], [0.005, 7.615, -5.387], [-3.079, 4.354, -3.848], [1.539, 5.442, -3.848], [0.0, 0.0, -3.848], [-1.539, 5.442, -3.848], [0.0, 4.354, -3.848], [-1.539, 1.088, -3.848], [3.079, 4.354, -3.848], [1.539, 1.088, -3.848], [-1.539, 6.531, -2.309], [-3.079, 3.265, -2.309], [1.539, 2.177, -2.309], [0.0, 7.619, -2.309], [1.539, 6.531, -2.309], [0.0, 3.265, -2.309], [-1.539, 2.177, -2.309], [3.079, 3.265, -2.309], [-6.157, 4.354, -0.77], [-1.539, 5.442, -0.77], [3.079, 4.354, -0.77], [1.539, 1.088, -0.77], [-3.079, 4.354, -0.77], [1.539, 5.442, -0.77], [0.0, 4.354, -0.77], [-1.539, 1.088, -0.77], [1.539, 2.177, 0.77], [0.0, 7.619, 0.77], [-1.539, 2.177, 0.77], [3.079, 3.265, 0.77], [-1.539, 6.531, 0.77], [-3.079, 3.265, 0.77], [1.539, 6.531, 0.77], [0.0, 3.265, 0.77], [3.079, 4.354, 2.309], [1.539, 1.088, 2.309], [0.0, 4.354, 2.309], [-1.539, 1.088, 2.309], [-6.157, 4.354, 2.309], [-1.539, 5.442, 2.309], [-3.079, 4.354, 2.309], [1.539, 5.442, 2.309], [-1.539, 2.177, 3.848], [3.079, 3.265, 3.848], [1.539, 6.531, 3.848], [0.0, 3.265, 3.848], [1.539, 2.177, 3.848], [0.0, 7.619, 3.848], [-1.539, 6.531, 3.848], [-3.079, 3.265, 3.848], [-0.002, 4.357, 5.387], [-1.54, 1.088, 5.391], [-3.078, 4.357, 5.386], [1.538, 5.44, 5.39], [3.079, 4.358, 5.386], [-4.618, 5.44, 5.39], [-0.002, 0.004, 5.387], [-1.54, 5.442, 5.39], [-1.539, 6.525, 6.933], [-1.539, 2.172, 6.933], [1.538, 6.535, 6.933], [1.539, 2.182, 6.933], [-3.079, 3.253, 6.914], [3.08, 3.253, 6.914], [-0.002, 3.254, 6.917], [-0.003, 7.608, 6.916], [1.537, 5.473, 8.465], [1.537, 1.119, 8.464], [-1.543, 5.414, 8.476], [4.614, 5.414, 8.476], [-3.092, 4.334, 8.482], [3.065, 4.335, 8.482], [0.012, 4.334, 8.49], [0.012, 8.687, 8.49], [-3.402, 2.452, 9.74], [2.756, 2.451, 9.739], [0.398, 6.814, 9.744], [0.398, 2.46, 9.743], [-1.501, 6.014, 9.978], [-1.501, 1.661, 9.978], [-4.586, 4.599, 10.375], [1.571, 4.599, 10.376], [4.655, 3.607, 10.677], [-1.502, 3.607, 10.676], [1.577, 6.46, 11.342], [1.577, 2.106, 11.342], [-0.339, 5.604, 11.632], [-0.339, 1.25, 11.631], [3.49, 5.606, 11.634], [-2.667, 5.606, 11.634], [2.755, 3.436, 12.321], [-3.402, 3.436, 12.321], [0.395, 3.433, 12.325], [0.395, 7.787, 12.325], [4.654, 4.287, 12.652], [-1.503, 4.287, 12.651], [1.574, 1.369, 13.192], [1.574, 5.722, 13.191], [-1.504, 6.763, 13.476], [-1.505, 2.409, 13.475], [1.575, 3.786, 13.953], [-4.583, 3.788, 13.952], [-0.33, 4.682, 14.263], [-0.33, 0.328, 14.263], [-2.679, 4.682, 14.262], [3.478, 4.68, 14.263], [0.397, 2.509, 15.046], [0.396, 6.863, 15.045], [2.751, 2.508, 15.047], [-3.406, 2.51, 15.044], [-1.505, 5.966, 15.357], [-1.504, 1.613, 15.356], [-4.583, 4.581, 15.837], [1.574, 4.58, 15.837], [4.651, 3.529, 16.141], [-1.504, 3.53, 16.139], [1.574, 2.118, 16.651], [1.573, 6.472, 16.649], [-0.329, 5.59, 16.958], [-0.328, 1.234, 16.958], [-2.682, 5.589, 16.96], [3.476, 5.59, 16.956], [2.75, 3.416, 17.712], [-3.408, 3.415, 17.71], [0.398, 3.415, 17.712], [0.396, 7.769, 17.711], [-1.506, 4.3, 18.027], [4.652, 4.303, 18.03], [1.573, 1.35, 18.542], [1.575, 5.71, 18.538], [-1.507, 6.747, 18.822], [-1.505, 2.39, 18.818], [1.575, 3.792, 19.318], [-4.584, 3.775, 19.31], [-0.331, 4.68, 19.632], [-0.329, 0.326, 19.643], [-2.682, 4.682, 19.638], [3.478, 4.676, 19.64], [0.4, 2.515, 20.403], [0.394, 6.851, 20.407], [2.748, 2.514, 20.413], [-3.405, 2.498, 20.406], [-1.492, 5.97, 20.706], [-1.52, 1.622, 20.7], [-4.581, 4.548, 21.198], [1.57, 4.6, 21.194], [4.665, 3.506, 21.534], [-1.513, 3.515, 21.518]]}}], "notes_on_the_results": {"notes": ["the search could add or remove atoms at the chemical potentials given, as if from a reservoir, and the interface energy includes what that gained; had the two crystals been their only source, with pure elements left over, the same cells would give 2.19 J/m², or less if those elements reacted in turn"]}, "run_times": ["structure search with the learned potential PET-MAD, 2 runs (142 to 197 atoms): 902 to 1,138 s each on 16 vCPUs (AMD EPYC).", "r²SCAN relaxation in our DFT code, 2 runs (142 to 197 atoms): 156 to 375 s each on 16 vCPUs (Intel Xeon).", "r²SCAN single point in our DFT code (142 atoms): 1,620 s on 16 vCPUs (Intel Xeon).", "r²SCAN single point in our DFT code (197 atoms): 346 s on 16 vCPUs (Intel Xeon)."]}